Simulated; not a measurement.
{"formula": "GaAl2Te3", "space_group": "C2/m", "property": "band gap", "method": {"name": "HSE06, without phonons or spin–orbit coupling, but for the values that name the coupling", "program": "dft", "known_error": "In our tests on 150 semiconductors to which it gave 1 to 4 eV, HSE06 missed the measured gap by 0.3 eV on average, and was up to about 1 eV too narrow in ionic ones."}, "notes": ["HSE06's band edges were sought on its k-mesh, at points where the ground state's bands lie at or near their edges, and where its own levels pointed to a narrower gap. So a place that symmetry doesn't fix is usually taken from those bands, and is only rough.", "The change that spin–orbit coupling makes to the gap is from HSE06 made self-consistent with it.", "In our tests on 16 gaps under 4 eV, HSE06 with the coupling was 0.2 eV narrower than measured on average, and it can be 1 eV narrower in an ionic crystal.", "Coordinates of k are in the reciprocal axes of the conventional cell."], "values": {"band_gap_eV": 1.99, "gap_type": "indirect", "valence_top_at": "zone-boundary point k = (1, 0, −0.5)", "conduction_bottom_at": "near k = (0.25, 0.42, −0.5)", "least_direct_gap_eV": 2.08, "least_direct_gap_at": "near k = (1.01, 0, −0.4)", "band_gap_with_spin_orbit_eV": 1.93, "least_direct_gap_with_spin_orbit_eV": 2.02}, "structure": {"cell": {"a": 17.849, "b": 4.083, "c": 10.626, "beta": 105.17}, "sites": [["Ga", "4i", 0.2403, 0, 0.3103], ["Al", "4i", 0.1356, 0, 0.4232], ["Al", "4i", 0.4342, 0, 0.9159], ["Te", "4i", 0.1576, 0, 0.0587], ["Te", "4i", 0.1606, 0, 0.6785], ["Te", "4i", 0.4577, 0, 0.6734]], "relaxed_in": "r²SCAN+rVV10", "starting_structure": "a calculated one from the Open Quantum Materials Database"}, "ground_state": {"method": "r²SCAN+rVV10", "program": "dft", "energy_above_hull_meV_per_atom": 0, "band_gap_eV": 1.62, "band_gap_with_spin_orbit_eV": 1.57, "magnetic_order": "none"}, "run_times": {"this_property": ["HSE06 single point with band energies, 2 runs (12 atoms): 20 s (15 k-points, bands at 3 k-points) and 38 s (36 k-points, bands at 7 k-points) on 16 vCPUs (AMD EPYC).", "HSE06+SOC single point with band energies (12 atoms, 15 k-points, bands at 3 k-points): 94 s on 32 vCPUs (AMD EPYC).", "Together these used 66 vCPU-minutes."]}}